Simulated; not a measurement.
{"formula": "Tl3La2DySe6", "space_group": "C2/m", "property": "band gap", "method": {"name": "HSE06, without phonons or spin–orbit coupling, but for the values that name the coupling", "program": "our DFT code", "known_error": "In our tests on six semiconductors with 4f electrons in the core, HSE06's gap was narrower than the measured one, mostly an edge of absorption, by 0.35 eV on average and by up to 0.6."}, "notes": ["HSE06's band edges were sought on its k-mesh, at points where the ground state's bands lie at or near their edges, and where its own levels pointed to a narrower gap. So a place that symmetry doesn't fix is usually taken from those bands, and is only rough.", "Real 4f levels can lie within the gap, and absorb light below it.", "Coordinates of k are in the reciprocal axes of the conventional cell.", "The remaining notes are on the crystal's structure and ground state.", "Dy is calculated as trivalent, with its 4f electrons held in the core, so their moment and levels are left out. Its PAW file is pslibrary's, regenerated with an added f projector that was set by agreement with VASP.", "The ground state's values with spin–orbit coupling are our DFT code's without it, plus the changes that VASP finds in r²SCAN, since our DFT code can't add it with our PAW files that hold 4f electrons in the core."], "structure": {"cell": {"a": 7.453, "b": 12.897, "c": 8.026, "beta": 107.99}, "sites": [["Tl", "2a", 0, 0, 0], ["Tl", "4g", 0, 0.3315, 0], ["La", "4h", 0, 0.1665, 0.5], ["Dy", "2d", 0, 0.5, 0.5], ["Se", "4i", 0.2511, 0, 0.7142], ["Se", "8j", 0.2304, 0.3399, 0.7105]], "relaxed_in": "r²SCAN+rVV10", "starting_structure": "a calculated one from the Alexandria database"}, "values": {"band_gap_eV": 1.89, "gap_type": "indirect", "valence_top_at": "zone-boundary point k = (0, 0, 0.5)", "conduction_bottom_at": "near k = (0.65, 0, −0.55)", "least_direct_gap_eV": 2.32, "least_direct_gap_at": "zone-boundary point k = (0, 0, 0.5)", "band_gap_with_spin_orbit_eV": 1.85, "least_direct_gap_with_spin_orbit_eV": 2.22}, "ground_state": {"method": "r²SCAN+rVV10", "program": "our DFT code", "energy_above_hull_meV_per_atom": 5, "band_gap_eV": 1.64, "band_gap_with_spin_orbit_eV": 1.6, "magnetic_order_without_4f_moments": "none"}, "notes_on_the_results": {"notes": ["The gap with spin–orbit coupling is HSE06's, less the 0.04 eV that the coupling takes from the gap in VASP's r²SCAN on this structure. That is only an estimate. The least direct gap with it is estimated in the same way. The coupling can't be added in our DFT code, since our PAW files with 4f electrons in the core are only scalar-relativistic."]}, "run_times": {"this_property": ["Our DFT code, HSE06 single point with band energies (12 atoms, 3×3×3 k-mesh, bands at 10 k-points): 2.5 min on 16 vCPUs (AMD EPYC)."]}}